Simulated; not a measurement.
{"series": "A free film of polar orthorhombic (Pca2₁) HfO2 with (111) faces, 6 layers of cations thick, at its crystal's own lattice", "what_changes": "what cancels the polarisation's bound charge", "about": "These values are gathered from the members' own records, and the series may have further members that aren't given here. A pair of members is compared in the methods that have both. The methods disagree on it if two put it in opposite orders, each by more than any stated margin, and it's otherwise too close to tell if one is within that margin. Signs are counted likewise. A percentage is null where the mean size is within the margin. Agreement between methods doesn't show that they're right.", "quantities": [{"quantity": "the film's gap, in eV", "methods_and_checks": [{"for": ["nothing"], "about": "Single points, in VASP unless another code is named, on r²SCAN+rVV10 structures that the learned potential PET-MAD searched, at 0 K with static nuclei. One-shot HSE06 is HSE06's energy and levels on r²SCAN+rVV10's orbitals, without self-consistency. The crystals' ionisation energies in HSE06, one-shot or self-consistent, against 9 from photoemission on oxides and GaN: 7% off on average (our mark is 10%), and 3 are too large in size; the changes between them are 71% off (mark 50%), and 24 of 27 go the right way. This missed our marks. A search with twice the effort, from another seed, found a lower form, by over 0.02 J/m², in 0 of 40 bare films that keep their phase. The largest gain was 0.00 J/m², or 0% of their mean surface energy. The records give the forms so found, but a film with no such start may have missed as much. One-shot gaps are wider than self-consistent ones by 10% in TiO2, 32% in CeO2, and within 5% of them in our other compounds that had both."}, {"for": ["1 × (OH⁻ added on the polarisation's positive face and H⁺ added on its negative one)"], "about": "Single points, in VASP unless another code is named, on r²SCAN+rVV10 structures that the learned potential PET-MAD searched, at 0 K with static nuclei. One-shot HSE06 is HSE06's energy and levels on r²SCAN+rVV10's orbitals, without self-consistency. The crystals' ionisation energies in HSE06, one-shot or self-consistent, against 9 from photoemission on oxides and GaN: 7% off on average (our mark is 10%), and 3 are too large in size; the changes between them are 71% off (mark 50%), and 24 of 27 go the right way. This missed our marks. A search with twice the effort, from another seed, found a lower form, by over 0.02 J/m², in 3 of 34 films with an ending or moved ions that keep their phase. The largest gain was 0.09 J/m², or 8% of their mean surface energy. The records give the forms so found, but a film with no such start may have missed as much. With hydrogen on the faces, the levels depend on which of several nearly tied arrangements is lowest. In 33 of our first 94 watered films with several forms, those within 0.1 eV of each other differed by over 0.5 eV in the vacuum's step, and by up to 1.9 eV, or 30% of an ionisation energy. One-shot gaps are wider than self-consistent ones by 10% in TiO2, 32% in CeO2, and within 5% of them in our other compounds that had both."}], "members": [{"member": "nothing", "note": "Its faces have over 11 μC/cm² of uncancelled charge.", "r²SCAN+rVV10": 2.34, "one-shot HSE06": 3.51}, {"member": "1 × (OH⁻ added on the polarisation's positive face and H⁺ added on its negative one)", "r²SCAN+rVV10": 4.4, "one-shot HSE06": 5.66}], "agreement": {"margin": 0.05, "one-shot HSE06 against r²SCAN+rVV10": {"on_each_member's_sign": {"agree": 2, "disagree": 0}, "on_each_pair's_order": {"agree": 1, "disagree": 0}, "mean_difference": 1.21, "mean_absolute_difference_as_percent_of_the_mean_size": 36.1, "mean_absolute_difference_in_changes_between_members_as_percent_of_their_mean_size": 4.4}}}, {"quantity": "the vacuum's level beside the polarisation's negative face, over that beside its positive one, in eV", "methods_and_checks": [{"for": ["nothing"], "about": "Single points, in VASP unless another code is named, on r²SCAN+rVV10 structures that the learned potential PET-MAD searched, at 0 K with static nuclei. One-shot HSE06 is HSE06's energy and levels on r²SCAN+rVV10's orbitals, without self-consistency. It hasn't been checked against measurements. A search with twice the effort, from another seed, found a lower form, by over 0.02 J/m², in 0 of 40 bare films that keep their phase. The largest gain was 0.00 J/m², or 0% of their mean surface energy. The records give the forms so found, but a film with no such start may have missed as much."}, {"for": ["1 × (OH⁻ added on the polarisation's positive face and H⁺ added on its negative one)"], "about": "Single points, in VASP unless another code is named, on r²SCAN+rVV10 structures that the learned potential PET-MAD searched, at 0 K with static nuclei. One-shot HSE06 is HSE06's energy and levels on r²SCAN+rVV10's orbitals, without self-consistency. It hasn't been checked against measurements. A search with twice the effort, from another seed, found a lower form, by over 0.02 J/m², in 3 of 34 films with an ending or moved ions that keep their phase. The largest gain was 0.09 J/m², or 8% of their mean surface energy. The records give the forms so found, but a film with no such start may have missed as much. With hydrogen on the faces, the levels depend on which of several nearly tied arrangements is lowest. In 33 of our first 94 watered films with several forms, those within 0.1 eV of each other differed by over 0.5 eV in the vacuum's step, and by up to 1.9 eV, or 30% of an ionisation energy."}], "members": [{"member": "nothing", "note": "Its faces have over 11 μC/cm² of uncancelled charge.", "r²SCAN+rVV10": 2.71, "r²SCAN": 2.72, "PBEsol": 2.47, "LDA": 2.46}, {"member": "1 × (OH⁻ added on the polarisation's positive face and H⁺ added on its negative one)", "r²SCAN+rVV10": -0.55, "r²SCAN": -0.56, "PBEsol": -0.52, "LDA": -0.5}], "agreement": {"margin": 0.05, "all methods": {"on_each_member's_sign": {"agree": 2, "disagree": 0}, "on_each_pair's_order": {"agree": 1, "disagree": 0}}, "r²SCAN against r²SCAN+rVV10": {"on_each_member's_sign": {"agree": 2, "disagree": 0}, "on_each_pair's_order": {"agree": 1, "disagree": 0}, "mean_difference": 0.0, "mean_absolute_difference_as_percent_of_the_mean_size": 0.6, "mean_absolute_difference_in_changes_between_members_as_percent_of_their_mean_size": 0.6}, "PBEsol against r²SCAN+rVV10": {"on_each_member's_sign": {"agree": 2, "disagree": 0}, "on_each_pair's_order": {"agree": 1, "disagree": 0}, "mean_difference": -0.105, "mean_absolute_difference_as_percent_of_the_mean_size": 8.3, "mean_absolute_difference_in_changes_between_members_as_percent_of_their_mean_size": 8.3}, "LDA against r²SCAN+rVV10": {"on_each_member's_sign": {"agree": 2, "disagree": 0}, "on_each_pair's_order": {"agree": 1, "disagree": 0}, "mean_difference": -0.1, "mean_absolute_difference_as_percent_of_the_mean_size": 9.2, "mean_absolute_difference_in_changes_between_members_as_percent_of_their_mean_size": 9.2}}}, {"quantity": "the polar shift in the film's middle, as a percentage of the crystal's", "methods_and_checks": [{"for": ["nothing"], "about": "Single points, in VASP unless another code is named, on r²SCAN+rVV10 structures that the learned potential PET-MAD searched, at 0 K with static nuclei. One-shot HSE06 is HSE06's energy and levels on r²SCAN+rVV10's orbitals, without self-consistency. It hasn't been checked against measurements. A search with twice the effort, from another seed, found a lower form, by over 0.02 J/m², in 0 of 40 bare films that keep their phase. The largest gain was 0.00 J/m², or 0% of their mean surface energy. The records give the forms so found, but a film with no such start may have missed as much."}, {"for": ["1 × (OH⁻ added on the polarisation's positive face and H⁺ added on its negative one)"], "about": "Single points, in VASP unless another code is named, on r²SCAN+rVV10 structures that the learned potential PET-MAD searched, at 0 K with static nuclei. One-shot HSE06 is HSE06's energy and levels on r²SCAN+rVV10's orbitals, without self-consistency. It hasn't been checked against measurements. A search with twice the effort, from another seed, found a lower form, by over 0.02 J/m², in 3 of 34 films with an ending or moved ions that keep their phase. The largest gain was 0.09 J/m², or 8% of their mean surface energy. The records give the forms so found, but a film with no such start may have missed as much. With hydrogen on the faces, the levels depend on which of several nearly tied arrangements is lowest. In 33 of our first 94 watered films with several forms, those within 0.1 eV of each other differed by over 0.5 eV in the vacuum's step, and by up to 1.9 eV, or 30% of an ionisation energy."}], "members": [{"member": "nothing", "note": "Its faces have over 11 μC/cm² of uncancelled charge.", "r²SCAN+rVV10": 74.0}, {"member": "1 × (OH⁻ added on the polarisation's positive face and H⁺ added on its negative one)", "r²SCAN+rVV10": 103.0}]}]}